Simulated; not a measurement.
{"title": "Diffusion of Hf through IrSi, by Ir vacancies", "series": ["Guests in IrSi, on the Ir site", "Hf in silicides, on a metal's site"], "method": "Plane-wave PAW DFT in our DFT code, in a neutral periodic cell of the ideal crystal, of fixed size, at 0 K, with no zero-point energy or spin–orbit coupling. The learned potential PET-OMat-S 1.0 proposed starting structures, and gives none of the values. r²SCAN relaxed them with quicker settings: a 2×2×2 k-mesh, a smearing of 0.2 eV, coarser grids, larger cores for a host's late metals, and plane waves that fade out around 390 eV. r²SCAN's energies are single points at those structures, on a 6×6×5 mesh (interpolated from a coarser one) with that cutoff at 570 eV and a search for lower electronic and magnetic states, and are extrapolated from a smearing of 0.1 eV to none. PBEsol, RPBE and optB86b-vdW gave single points on the coarse mesh, with spin only where r²SCAN has moments and with those structures stretched to each one's own lattice, and take r²SCAN's correction for the mesh.", "search": "The potential found 19 forms and tried 104 paths between them. r²SCAN then made 32 relaxations, screened the saddles that could matter by single points, and made 30 climbing-image elastic bands, from bent starts. No saddle's vibrations were calculated. The search allows one vacancy, within 5.1 Å of the guest, and at most one host atom on a wrong site, so it leaves out clusters of vacancies. This is diffusion through the perfect lattice, while in a real film grain boundaries are often much faster.", "definitions": "The migration barrier is the highest saddle of the lowest path found on which the guest can travel without end, over the defect's lowest form. The pair has to travel as a whole, so the vacancy must also get round the guest, or leave it and come back. A binding energy is positive where the two attract. The activation energies are the highest saddle over the lone guest on its site, with and without the cost of making the vacancy, and hold at low temperature while few guests are paired. But where a vacancy costs less than the binding energy, most guests on these sites are paired in equilibrium, so the one with equilibrium vacancies counts from the pair, and equals the migration barrier. Clusters aren't allowed for. A guest that prefers another sort of site has to pay that difference too. A removed host atom goes to a reservoir at either of two limits. Each is where the host meets that pure element (face-centred cubic Ir; diamond-cubic Si) or, if that comes first, where the other element's vacancies cost nothing. Each method has its own limits, which are named as in r²SCAN. These are outer bounds, which ignore antisites, the host's other compounds and any that the guest would form. A relaxation volume is by how much the defect would swell the crystal at a fixed shape (which the bulk modulus also assumes), and directions are on the conventional cell's three axes.", "known_errors": "Against measurements, the main method's activation energies with equilibrium vacancies, taken at a pure element's chemical potential or midway between the two and not at these records' narrower limits, were 51% off on average (2.25 eV, and at worst 101% too high, for Mo in MoSi₂) for 10 cases in TiC, ZrC, NbC, NiAl, MoSi₂, TiSi₂, CoSi₂ and TiN, and 9 were too high. That misses our mark for the values. The other functionals erred alike. The cell's size and the search's limits explain a part. The rest, which wasn't tested, is probably that real samples are off stoichiometry, and diffuse by clusters of defects or along boundaries. So diffusion in a real film may be many decades faster. The barrier wasn't checked apart from the other terms. In tests, a final mesh 1.6 times as dense moved 9 barriers by 0.01 eV on average (0.4% of their size, and 0.03 eV at most), and 21 vacancies' formation energies by 0.03 eV on average (1.4% of their size, and 0.13 eV at most). Cells of twice the size moved 14 barriers by 0.09 eV on average (3.0% of their size, and 0.39 eV at most), and 12 vacancies' formation energies by 0.07 eV on average (2.3% of their size, and 0.29 eV at most). VASP in our DFT code's place moved 7 barriers by 0.01 eV on average (0.3% of their size, and 0.02 eV at most), and 4 vacancies' formation energies by 0.01 eV on average (0.3% of their size, and 0.02 eV at most). The search can miss a lower path or form. Of 53 routes that a test searched again, twice as hard and with other potentials, 4 ended with a saddle or a resting form over 0.1 eV lower, and 2 with one that much higher, by up to 23% of the barrier. Binding energies are less sure in proportion. The denser mesh moved 7 of them by 0.03 eV on average (9% of their size, and 0.06 eV at most), and the larger cells moved 10 by 0.04 eV (10%, and 0.14 eV at most).", "host": {"name": "IrSi", "structure": "MnP type", "space_group": "Pnma (62)", "r²SCAN lattice constants, Å": [5.54, 3.259, 6.265], "r²SCAN bulk modulus, GPa": 242, "supercell": "96 sites, at least 11.61 Å from their images", "formation energy, eV per atom": {"r²SCAN": -0.73, "PBEsol": -0.73, "RPBE": -0.66, "optB86b-vdW": -0.65}, "r²SCAN mean Bader charges, e": {"Ir": -1.32, "Si": 1.32}, "r²SCAN chemical potentials, in eV from the pure elements'": {"Ir-rich": {"Ir": 0.0, "Si": -1.46}, "Si-rich": {"Ir": -1.46, "Si": 0.0}}}, "values": {"migration barrier, eV": {"r²SCAN": 2.81, "PBEsol": 3.05, "RPBE": 2.54, "optB86b-vdW": 2.74}, "vacancy's formation energy, eV": {"against pure Ir": {"r²SCAN": 1.83, "PBEsol": 1.8, "RPBE": 1.65, "optB86b-vdW": 1.65}, "Ir-rich": {"r²SCAN": 1.83, "PBEsol": 1.8, "RPBE": 1.65, "optB86b-vdW": 1.65}, "Si-rich": {"r²SCAN": 0.37, "PBEsol": 0.34, "RPBE": 0.32, "optB86b-vdW": 0.36}}, "activation energy with equilibrium vacancies, eV": {"Ir-rich": {"r²SCAN": 4.27, "PBEsol": 4.47, "RPBE": 3.86, "optB86b-vdW": 4.03}, "Si-rich": {"r²SCAN": 2.81, "PBEsol": 3.05, "RPBE": 2.54, "optB86b-vdW": 2.74}}, "binding energy of the lowest pair, eV": {"r²SCAN": 0.37, "PBEsol": 0.38, "RPBE": 0.33, "optB86b-vdW": 0.36}, "activation energy at a fixed concentration of vacancies, eV": {"r²SCAN": 2.44, "PBEsol": 2.67, "RPBE": 2.21, "optB86b-vdW": 2.38}, "r²SCAN binding energy of a pair 4.5 Å apart, partly with the quicker settings, eV": 0.18, "the path's highest hop that moves the guest": {"in which": "an atom of Ir moves 1.72 Å, an atom of Si moves 1.43 Å and the guest moves 1.2 Å", "its top over the lowest pair, eV": {"r²SCAN": 2.81, "PBEsol": 2.97, "RPBE": 2.53, "optB86b-vdW": 2.6}}, "directions": "That barrier is for travel along [0 1 0] or any equivalent. A vacancy that goes further than 5.1 Å from the guest wasn't tried, and might open more directions at that barrier.", "migration barrier in all three dimensions (an upper bound), eV": {"r²SCAN": 3.53, "PBEsol": 3.55, "RPBE": 3.16, "optB86b-vdW": 3.31}, "agreement": "r²SCAN, PBEsol, RPBE and optB86b-vdW put the migration barrier from 2.54 to 3.05 eV, a spread of 18% of r²SCAN's value."}, "rates": {"about": "Each is log₁₀ of a rate in s⁻¹, as ν exp(−E/kT) with that functional's energy. ν is 3.8 THz, the frequency in a sine-shaped well of the limiting hop's r²SCAN height, length and mass. That leaves out the entropy and the number of equivalent hops, which can add two or more decades, and an error of 0.1 eV is 0.75 decades at 400 °C.", "one pair's passages over the highest saddle": {"100 °C": {"r²SCAN": -25.4, "PBEsol": -28.6, "RPBE": -21.8, "optB86b-vdW": -24.4}, "400 °C": {"r²SCAN": -8.5, "PBEsol": -10.3, "RPBE": -6.5, "optB86b-vdW": -7.9}, "800 °C": {"r²SCAN": -0.6, "PBEsol": -1.7, "RPBE": 0.6, "optB86b-vdW": -0.3}}}, "the lowest form, in r²SCAN": {"form": "The guest is on a site of Ir, 0.13 Å from its centre. Empty site: Ir (4.2 Å from the guest).", "guest's nearest atoms' distances, Å": {"Si": [2.59, 2.67, 2.68, 2.69, 2.69, 2.72], "Ir": [2.73, 2.79, 2.79, 2.85, 3.13, 3.17]}, "guest's Bader charge, e": 1.74, "guest's Bader volume, Å³": 11.8, "guest's moment, μB": 0.0, "relaxation volume, Å³": 2.8, "atoms around the guest (x y z from it, Å)": "Si -1.04 1.60 1.76; Si -2.00 0.00 -1.77; Si -1.18 -1.75 1.64; Si 1.91 1.74 -0.75; Si 1.87 -1.75 -0.82; Si 0.99 0.16 2.53; Ir 2.65 -0.04 0.65; Ir -0.01 1.49 -2.36; Ir -2.71 0.07 0.67; Ir -0.02 -1.52 -2.40; Ir 0.03 3.13 0.21; Ir 0.00 -3.17 0.13"}, "the highest saddle, in r²SCAN": {"on a hop in which": "an atom of Ir moves 1.72 Å, an atom of Si moves 1.43 Å and the guest moves 1.2 Å", "guest's nearest atoms' distances, Å": {"Si": [2.65, 2.71, 2.81, 2.83, 2.92, 3.1, 3.43], "Ir": [2.72, 2.72, 2.74, 2.89]}, "guest's Bader charge, e": 1.82, "guest's Bader volume, Å³": 12.8, "guest's moment, μB": 0.0, "relaxation volume, Å³": 12.5, "atoms around the guest (x y z from it, Å)": "Si 2.04 -1.17 -1.22; Si -1.73 0.66 -1.98; Ir 0.16 -2.69 -0.37; Ir -2.61 0.65 0.42; Ir 2.67 0.54 0.31; Si -1.71 -1.13 1.92; Si 1.36 0.66 2.40; Ir 0.08 -0.93 -2.73; Si -1.05 2.37 1.36; Si 1.84 2.25 -1.09; Si 1.08 -2.66 1.88; Ir 0.07 2.10 -2.74"}, "path": {"about": "Energies here are r²SCAN's with the quicker settings, over form A, which is the lowest with the final ones. These hops can be repeated without end, and each round advances the guest by 1.63 Å along [0 1 0] on average.", "forms": {"A": {"energy, eV": 0.0, "form": "The guest is on a site of Ir, 0.13 Å from its centre. Empty site: Ir (4.2 Å from the guest)."}, "B": {"energy, eV": 0.27, "form": "The guest is on a site of Ir, 0.17 Å from its centre. Empty site: Ir (4.6 Å from the guest)."}, "C": {"energy, eV": 0.38, "form": "The guest lies off the sites, 1.08 Å from the nearest. Empty or shared sites: Ir (1.1 Å from the guest), Si (1.4 Å from the guest), Ir (3.7 Å from the guest). An atom of Si (2.9 Å from the guest) lies off the sites, 2.35 Å from an atom of Ir."}, "D": {"energy, eV": 1.94, "form": "The guest lies off the sites, 1.09 Å from the nearest. Empty or shared sites: Ir (1.1 Å from the guest), Si (1.4 Å from the guest), Ir (3.7 Å from the guest), Ir (4.4 Å from the guest). An atom of Si (2.8 Å from the guest) lies off the sites, 2.35 Å from an atom of Ir. An atom of Ir (4.6 Å from the guest) lies off the sites, 2.25 Å from an atom of Si."}, "E": {"energy, eV": 0.2, "form": "The guest is on a site of Ir, 0.13 Å from its centre. Empty site: Ir (4.5 Å from the guest)."}, "F": {"energy, eV": 2.5, "form": "The guest lies off the sites, 1.24 Å from the nearest. Empty or shared sites: Si (1.2 Å from the guest), Si (1.5 Å from the guest), Ir (1.8 Å from the guest), Ir (2.2 Å from the guest). An atom of Si (2.6 Å from the guest) lies off the sites, 2.32 Å from an atom of Ir. An atom of Si (2.6 Å from the guest) lies off the sites, 2.32 Å from an atom of Ir."}}, "hops": [{"from": "A", "to": "B", "in which": "an atom of Ir moves 2.66 Å", "top, eV": 2.81}, {"from": "B", "to": "C", "in which": "an atom of Si moves 1.22 Å and the guest moves 1.08 Å", "top, eV": 0.43}, {"from": "C", "to": "D", "in which": "an atom of Ir moves 2.05 Å", "top, eV": 2.73}, {"from": "D", "to": "E", "in which": "an atom of Ir moves 1.72 Å, an atom of Si moves 1.43 Å and the guest moves 1.2 Å", "top, eV": 2.84}, {"from": "E", "to": "B", "in which": "an atom of Si moves 0.48 Å", "top, eV": 0.31}, {"from": "B", "to": "A", "in which": "an atom of Ir moves 2.66 Å", "top, eV": 2.81}, {"from": "A", "to": "F", "in which": "the guest moves 2.34 Å, an atom of Si moves 1.95 Å and an atom of Si moves 1.64 Å", "top, eV": 2.66}, {"from": "F", "to": "A", "in which": "the guest moves 1.95 Å, an atom of Si moves 1.9 Å and an atom of Si moves 1.69 Å", "top, eV": 2.66}]}, "run_times": ["r²SCAN relaxation of the perfect supercell, in our DFT code (96 atoms): 40 s on 16 vCPUs (AMD EPYC).", "r²SCAN single points at the full cutoff, on the fine mesh with a search for lower electronic states, and on the coarse mesh, in our DFT code, 9 runs (95 to 96 atoms): 31 to 37 s each on one H100.", "single points in PBEsol, RPBE, optB86b-vdW, in our DFT code, 4 runs (95 to 96 atoms): 10 to 29 s each on one H100.", "relaxations of a reference crystal or molecule in each functional, in our DFT code, 8 runs (1 to 8 atoms): 8 to 105 s each on 8 vCPUs (AMD EPYC).", "a search for forms and paths with the learned potential PET-OMat-S 1.0, which only proposes structures (95 atoms): 966 s on 8 vCPUs (Intel Xeon).", "a stretch of the search for the lowest path, which is many r²SCAN relaxations and elastic bands, in our DFT code (95 atoms): 654 s on one H100.", "a search for single sites' forms with the learned potential PET-OMat-S 1.0, which only proposes structures, 2 runs (95 to 96 atoms): 54 to 237 s each on 4 vCPUs (AMD EPYC, Intel Xeon).", "r²SCAN relaxations of one site, in our DFT code, 2 runs (95 to 96 atoms): 61 s each on 8 vCPUs (AMD EPYC, AMD EPYC 9755)."]}